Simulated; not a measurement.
{"formula": "Ca2Ta2O7", "space_group": "C2", "property": "the electronic and static permittivities, Born charges and optical vibrations at Γ", "method": {"name": "the dielectric response, starting from the crystal as relaxed in PBE+D3", "program": "Our DFT code and perhaps", "run_in": "PBE+D3", "as_run": ["Our DFT code calculated the response to a field by perturbation theory in PBE+D3, for the relaxed crystal."], "by_quantity": ["birefringence: PBE+D3, of the electrons alone, at long wavelengths; in size", "refractive index: PBE+D3, of the electrons alone, at long wavelengths"], "in_general": "Perturbation theory gives the electronic permittivity and, except in most magnets, the Born charges. Where it can't take the ground state's functional, another stands in. Harmonic vibrations give the ions' part. Against measurements, r²SCAN's electronic permittivity was typically 5% off (HSE06's 2%), at worst 31% high or 66% low, and the top frequency 3%. Across 120 crystals, r²SCAN's static permittivity was typically 4% off below 20, and 21% above. Our DFT code gives the electrons' response and force constants. A repeat uses VASP. Our own scripts take slopes where runs give only forces or Berry phases, impose symmetry and sum rules, find the modes, and apply Gonze and Lee's formulas."}, "structure": {"cell": {"a": 12.745, "b": 7.394, "c": 42.533, "beta": 95.66}, "sites": [["Ca", "2a", 0, 0, 0], ["Ca", "2b", 0, 0.0198, 0.5], ["Ca", "4c", 0.0278, 0.298, 0.3562], ["Ca", "4c", 0.0706, 0.7946, 0.9268], ["Ca", "4c", 0.0748, 0.035, 0.7154], ["Ca", "4c", 0.1033, 0.754, 0.5677], ["Ca", "4c", 0.1013, 0.264, 0.5715], ["Ca", "4c", 0.1243, 0.5143, 0.8602], ["Ca", "4c", 0.1282, 0.284, 0.1392], ["Ca", "4c", 0.1217, 0.7931, 0.1434], ["Ca", "4c", 0.1504, 0.5234, 0.4262], ["Ca", "4c", 0.1742, 0.7719, 0.2879], ["Ca", "4c", 0.1841, 0.2739, 0.7879], ["Ca", "4c", 0.1937, 0.263, 0.2922], ["Ca", "4c", 0.247, 0.2439, 0.0031], ["Ta", "2a", 0, 0.5453, 0], ["Ta", "2b", 0, 0.5143, 0.5], ["Ta", "4c", 0.0365, 0.775, 0.3559], ["Ta", "4c", 0.062, 0.2667, 0.9308], ["Ta", "4c", 0.0601, 0.5297, 0.2102], ["Ta", "4c", 0.0655, 0.0286, 0.2188], ["Ta", "4c", 0.0702, 0.5019, 0.7166], ["Ta", "4c", 0.1175, 0.0208, 0.8554], ["Ta", "4c", 0.1297, 0.0358, 0.4281], ["Ta", "4c", 0.1874, 0.7793, 0.7839], ["Ta", "4c", 0.1889, 0.014, 0.0704], ["Ta", "4c", 0.1876, 0.5173, 0.0716], ["Ta", "4c", 0.2114, 0.0193, 0.6416], ["Ta", "4c", 0.2115, 0.522, 0.6408], ["Ta", "4c", 0.2483, 0.7675, 0.4979], ["O", "4c", 0.0029, 0.7058, 0.312], ["O", "4c", 0.0038, 0.5155, 0.4532], ["O", "4c", 0.0038, 0.0148, 0.4494], ["O", "4c", 0.0156, 0.311, 0.3041], ["O", "4c", 0.0182, 0.0302, 0.1702], ["O", "4c", 0.0188, 0.28, 0.2162], ["O", "4c", 0.0358, 0.062, 0.0625], ["O", "4c", 0.0424, 0.5695, 0.2576], ["O", "4c", 0.0574, 0.4214, 0.0854], ["O", "4c", 0.0565, 0.1916, 0.885], ["O", "4c", 0.0589, 0.7997, 0.8749], ["O", "4c", 0.0593, 0.9798, 0.649], ["O", "4c", 0.0609, 0.3272, 0.9754], ["O", "4c", 0.0609, 0.5166, 0.1649], ["O", "4c", 0.0649, 0.7291, 0.977], ["O", "4c", 0.0646, 0.597, 0.6288], ["O", "4c", 0.0672, 0.2415, 0.4063], ["O", "4c", 0.0724, 0.8295, 0.4018], ["O", "4c", 0.0821, 0.9769, 0.7735], ["O", "4c", 0.0929, 0.5828, 0.7967], ["O", "4c", 0.1004, 0.0262, 0.264], ["O", "4c", 0.1024, 0.3118, 0.5081], ["O", "4c", 0.1019, 0.7192, 0.5071], ["O", "4c", 0.1173, 0.7814, 0.21], ["O", "4c", 0.1377, 0.5222, 0.0258], ["O", "4c", 0.1391, 0.7603, 0.0795], ["O", "4c", 0.1403, 0.5719, 0.3639], ["O", "4c", 0.1491, 0.9282, 0.3421], ["O", "4c", 0.1551, 0.4653, 0.9211], ["O", "4c", 0.1594, 0.271, 0.6339], ["O", "4c", 0.1584, 0.3145, 0.7364], ["O", "4c", 0.1607, 0.7161, 0.7382], ["O", "4c", 0.174, 0.09, 0.9427], ["O", "4c", 0.181, 0.5181, 0.6858], ["O", "4c", 0.1844, 0.9743, 0.0242], ["O", "4c", 0.1892, 0.2384, 0.8397], ["O", "4c", 0.1878, 0.9874, 0.5953], ["O", "4c", 0.1963, 0.8552, 0.8288], ["O", "4c", 0.1958, 0.0433, 0.1173], ["O", "4c", 0.2033, 0.1005, 0.2066], ["O", "4c", 0.2074, 0.4615, 0.2249], ["O", "4c", 0.2123, 0.2072, 0.4562], ["O", "4c", 0.2099, 0.8202, 0.4534], ["O", "4c", 0.2263, 0.0145, 0.5138], ["O", "4c", 0.2328, 0.0388, 0.6888], ["O", "4c", 0.2318, 0.267, 0.3511], ["O", "4c", 0.2342, 0.5324, 0.5957], ["O", "4c", 0.2356, 0.2619, 0.0618], ["O", "4c", 0.2498, 0.4865, 0.1144]], "relaxed_in": "PBE+D3", "starting_structure": "a measured one from the Crystallography Open Database"}, "values": {"electronic_permittivity": 4.66, "static_permittivity": null, "refractive_index": 2.158, "birefringence": 0.012, "lowest_optical_vibration_at_Γ_in_cm⁻¹": null, "highest_vibration_at_Γ_without_the_longitudinal_shift_in_cm⁻¹": null, "highest_vibration_at_Γ_with_the_longitudinal_shift_in_cm⁻¹": null}, "notes_on_the_results": {"notes": ["Our DFT code calculated the response to a field by perturbation theory in PBE+D3, for the relaxed crystal.", "Electronic permittivity ε∞, with the ions held: 4.67 along b, and from 4.62 to 4.68 in the plane of a and c, with a mean of 4.66. Well below the gap and above the vibrations, the mean gives a refractive index of 2.158, and the birefringence is 0.012.", "Born charges in e, as means over directions, with their range over an element's sites: Ca +2.53 to +2.65, Ta +6.52 to +7.53, O −3.04 to −2.38.", "The run for the vibrations at Γ was stopped at our time limit, so neither they nor the static permittivity are given."]}, "run_times": {"this_calculation": ["Our DFT code, PBE+D3 DFPT Γ-point phonons, permittivity and Born charges with their ground state, unfinished (154 atoms, 9 k-points): 20 h on 32 vCPUs (Intel Xeon).", "Our DFT code, PBE+D3 DFPT permittivity and Born charges with their ground state (154 atoms, 9 k-points, 16-point k-mesh for the field's response in a reduced basis): 29 min on 32 vCPUs (AMD EPYC).", "Together these used 655 vCPU-hours."]}}